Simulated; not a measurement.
{"material": "P6/mmm LaZn₅(10-10) on P-6m2 WN(10-10)", "family": "joints between two conductors", "design": {"substrate": "WN", "film": "LaZn5", "fit": 1}, "method": "One abrupt interface between two stoichiometric slabs in vacuum, at 0 K, with the film strained to the substrate. Indices are on the axes of each space group's standard setting. Each crystal was relaxed beforehand in r²SCAN+rVV10 in VASP. The learned potential PET-MAD ranked its faces and endings, and with D3 chose the arrangement, and but for magnetic metals and some other magnets set the film's thinning and inner displacements and each slab's far face, which DFT holds as they are. r²SCAN+rVV10 in our DFT code (PAW, 480 eV, dipole correction) relaxed up to 6 Å on each side of the interface, and the same atoms of each slab alone, for up to three pairs of endings. The values are those of the pair with the highest work of separation less the cost of its two cuts, which is the potential's less what the bare slabs gain in DFT.", "check_against_measurements": {"summary": "The works were compared with published values for 30 pairs. The 6 pairs of solid elements, whose values rest on estimated surface energies, were 0.27 J/m² off (root mean square), but the 24 of a metal on a carbide, nitride or boride, mostly measured as liquid drops and then raised by 28% (the median by which the solid metals' calculated surface energies exceed their liquids' measured surface tensions), were 1.3 J/m² too high on average, and their differences hardly beat predicting none (1.15 against 1.26 J/m²). The work functions of 41 faces, nearly all of elements, were 0.31 eV off, and 0.11 eV too low on average. Works between other compounds, and the distance, are unchecked. About a fifth of the library was added after this comparison: most of its magnets, ordered alloys and semimetals, every crystal of over 24 atoms, and those with Pr, Nd or a noble gas.", "properties": {"work of separation": {"bar": "missed, with an error in a change of 1.18 J/m², against a bar of 0.45 and 1.44 for predicting no change", "least_change_taken_as_resolved": "1.45 J/m²"}, "contact potential": {"bar": "missed, with an error in a change of 0.41 eV, against a bar of 0.30 and 0.82 for predicting no change", "least_change_taken_as_resolved": "0.45 eV"}}}, "warnings": ["Nothing tests how far the two crystals would react in time, or whether this interface could be grown. Other faces, endings or oxygen contents can give very different values."], "substrate": {"formula": "WN", "space_group": "P-6m2", "lattice_lengths_A": [2.845, 2.845, 2.888], "face": "(10-10)", "cells_in_the_ending": 1, "outer_planes_before_relaxing": "N, W at 0.8 Å, N at 2.5 Å", "on_the_relaxed_bare_face": "each element's outermost atom lies at a depth of 0.0 Å for N and 0.7 Å for W", "bare_work_function_eV": 5.09}, "film": {"formula": "LaZn5", "space_group": "P6/mmm", "lattice_lengths_A": [5.41, 5.41, 4.183], "face": "(10-10)", "cells_in_the_ending": 1, "outer_planes_before_relaxing": "LaZn, Zn at 1.6 Å, Zn₂ at 2.3 Å", "on_the_relaxed_bare_face": "each element's outermost atom lies at a depth of 0.0 Å for La and 0.0 Å for Zn", "note": "The lattice lengths are the unstrained crystal's, and the bare levels the strained film's.", "bare_work_function_eV": 3.18}, "fit": "3 cells of LaZn₅(10-10) on 8 of WN(10-10), with [0001] along [1-21-3], in 65.7 Å² and 134 atoms; the film is strained by +0.1% and −3.3% in the plane and +1.8% along its normal", "values": {"work_of_separation_J_per_m2": 2.25, "shortest_distance_across_A": 2.1, "contact_potential_eV": -1.91}, "standard_errors": {}, "definitions": {"work_of_separation_J_per_m2": "The energy to part the interface into two relaxed slabs, with the film still strained.", "shortest_distance_across_A": "The shortest distance between an atom of the substrate and one of the film.", "contact_potential_eV": "The film's work function less the substrate's, on the bare faces that join."}, "search": ["the learned potential PET-MAD, with D3's dispersion, relaxed 30 placings of 3 pairs of endings, and has a work of separation of 2.23 J/m² for this one", "WN ends, before relaxing and in one cell of its face, in N, W at 0.8 Å, N at 2.5 Å", "LaZn₅ ends, before relaxing and in one cell of its face, in LaZn, Zn at 1.6 Å, Zn₂ at 2.3 Å"], "other_endings": ["in the same DFT with LaZn₅ ending in Zn, LaZn at 1.6 Å, which ranks 0.31 J/m² behind: contact potential −1.06 eV and work of separation 2.07 J/m², with a bare work function of 4.02 eV for LaZn₅ and Zn–N nearest across (its joined cell's furthest atom, of La, moved 2.00 Å; less sure, for a rearranged joined cell)", "in the same DFT with LaZn₅ ending in Zn, Zn₂ at 0.8 Å, Zn at 1.6 Å, which ranks 0.84 J/m² behind: contact potential −0.94 eV and work of separation 1.37 J/m², with a bare work function of 4.15 eV for LaZn₅ and Zn–N nearest across (its joined cell's furthest atom, of Zn, moved 0.75 Å)"], "bonding": "shortest distance across 2.10 Å (Zn–N, the film's atom first); contacts within 1.17 times their covalent radii and 0.7 Å of both atoms' shortest: Zn–N 3.0 per nm² at 2.10–2.14 Å, La–N 10.7 per nm² at 2.30–3.03 Å, Zn–W 1.5 per nm² at 2.96 Å, La–W 3.0 per nm² at 2.97–3.01 Å", "structure": {"cell_A": [[2.845, 2.888, 0.0], [-11.38, 11.551, 0.0], [0.0, 0.0, 38.4]], "symbols": "W N W N W N W N W N W N W N W N W N W N W N W N W N W N W N W N W N W N W N W N W N W N W N W N W N W N W N W N W N W N W N W N W N W N W N W N W N W N W N W N Zn Zn Zn Zn La Zn Zn Zn Zn Zn La Zn Zn Zn Zn Zn La Zn Zn Zn Zn Zn La Zn Zn Zn Zn Zn La Zn Zn Zn Zn Zn La Zn Zn Zn Zn Zn La Zn Zn Zn Zn Zn La Zn Zn Zn Zn Zn La Zn", "substrate_atoms": 80, "positions_from_the_learned_potential_A": [[-5.69, 11.55, 6.68], [-7.11, 10.11, 7.39], [-7.11, 8.66, 9.05], [-5.69, 10.11, 9.89], [-8.53, 8.66, 11.52], [-7.11, 10.11, 12.35], [-7.11, 8.67, 13.99], [-5.68, 10.14, 14.79], [-8.52, 8.66, 16.49], [-7.12, 10.13, 17.14], [-8.53, 11.55, 6.68], [-7.11, 12.99, 7.39], [-7.11, 11.55, 9.05], [-8.54, 10.11, 9.89], [-8.53, 11.55, 11.52], [-7.11, 12.99, 12.35], [-7.12, 11.55, 13.99], [-8.54, 10.09, 14.77], [-8.56, 11.56, 16.35], [-7.1, 12.96, 17.23], [-2.84, 8.66, 6.68], [-4.27, 7.22, 7.39], [-4.27, 5.77, 9.05], [-2.85, 7.22, 9.89], [-5.69, 5.78, 11.52], [-4.27, 7.22, 12.35], [-4.26, 5.78, 13.99], [-2.83, 7.22, 14.77], [-5.68, 5.77, 16.4], [-4.26, 7.21, 17.06], [-5.69, 8.66, 6.68], [-4.27, 10.11, 7.39], [-4.27, 8.66, 9.05], [-5.69, 7.22, 9.89], [-5.69, 8.66, 11.52], [-4.27, 10.11, 12.35], [-4.28, 8.67, 13.99], [-5.7, 7.24, 14.77], [-5.69, 8.67, 16.43], [-4.24, 10.07, 17.27], [0.0, 5.77, 6.68], [-1.42, 4.33, 7.39], [-1.42, 2.89, 9.05], [-0.0, 4.33, 9.89], [-2.84, 2.89, 11.52], [-1.42, 4.33, 12.35], [-1.42, 2.89, 13.98], [0.0, 4.34, 14.76], [-0.0, 5.77, 16.48], [-1.39, 4.31, 17.15], [-2.84, 5.77, 6.68], [-1.42, 7.22, 7.39], [-1.42, 5.77, 9.05], [-2.85, 4.33, 9.89], [-2.84, 5.78, 11.52], [-1.42, 7.22, 12.35], [-1.44, 5.76, 13.99], [-2.85, 4.31, 14.79], [-2.83, 5.76, 16.42], [-1.45, 7.23, 17.27], [-8.53, 14.44, 6.68], [-9.96, 12.99, 7.39], [-9.96, 11.55, 9.05], [-8.54, 13.0, 9.89], [-11.38, 11.55, 11.52], [1.42, 1.44, 12.35], [-9.95, 11.55, 13.98], [-8.53, 13.0, 14.76], [-8.54, 14.43, 16.52], [1.42, 1.44, 17.15], [0.0, 2.89, 6.68], [1.42, 4.33, 7.39], [1.42, 2.89, 9.05], [-0.0, 1.45, 9.89], [0.0, 2.89, 11.52], [1.42, 4.33, 12.35], [1.41, 2.88, 13.98], [-0.01, 1.42, 14.76], [0.02, 2.87, 16.34], [1.4, 4.34, 17.21], [-7.85, 11.19, 31.72], [-8.37, 8.83, 30.94], [-6.39, 6.81, 30.94], [-5.96, 9.27, 30.56], [-4.05, 7.35, 28.67], [-7.38, 7.82, 28.73], [-5.95, 9.27, 27.12], [-6.42, 6.86, 26.37], [-8.32, 8.79, 26.37], [-4.05, 7.35, 25.59], [-5.96, 9.27, 23.99], [-5.47, 5.9, 24.02], [-7.85, 11.17, 22.44], [-8.32, 8.76, 21.65], [-6.41, 6.85, 21.61], [-5.96, 9.25, 20.84], [-7.86, 11.19, 19.27], [-7.45, 7.86, 19.25], [-4.06, 7.34, 31.72], [-4.58, 4.98, 30.94], [-2.59, 2.96, 30.94], [-2.16, 5.41, 30.56], [-0.26, 3.5, 28.67], [-3.58, 3.97, 28.73], [-2.16, 5.42, 27.12], [-2.63, 3.01, 26.37], [-4.53, 4.94, 26.37], [-0.26, 3.5, 25.59], [-2.16, 5.42, 23.99], [-1.68, 2.03, 24.02], [-4.05, 7.35, 22.48], [-4.51, 4.95, 21.62], [-2.64, 3.01, 21.64], [-2.15, 5.41, 20.84], [-3.98, 7.42, 19.36], [-3.52, 3.95, 19.21], [-0.27, 3.49, 31.72], [-0.79, 1.13, 30.94], [-10.18, 10.66, 30.94], [-9.75, 13.12, 30.56], [-7.85, 11.2, 28.67], [-11.17, 11.67, 28.73], [-9.74, 13.12, 27.12], [-10.22, 10.71, 26.37], [-0.73, 1.09, 26.37], [-7.85, 11.2, 25.59], [-9.74, 13.11, 24.02], [-9.28, 9.75, 24.02], [-0.28, 3.49, 22.43], [-0.79, 1.11, 21.66], [-10.19, 10.64, 21.65], [-9.77, 13.07, 20.97], [-0.24, 3.47, 19.26], [-11.23, 11.63, 19.46]], "relaxed_positions_A": [[-5.69, 11.55, 6.68], [-7.11, 10.11, 7.39], [-7.11, 8.66, 9.05], [-5.69, 10.11, 9.89], [-8.53, 8.66, 11.52], [-7.11, 10.11, 12.35], [-7.1, 8.68, 14.0], [-5.68, 10.15, 14.79], [-8.53, 8.68, 16.48], [-7.13, 10.15, 17.16], [-8.53, 11.55, 6.68], [-7.11, 12.99, 7.39], [-7.11, 11.55, 9.05], [-8.54, 10.11, 9.89], [-8.53, 11.55, 11.52], [-7.11, 12.99, 12.35], [-7.13, 11.56, 14.0], [-8.54, 10.09, 14.77], [-8.55, 11.58, 16.35], [-7.1, 12.99, 17.25], [-2.84, 8.66, 6.68], [-4.27, 7.22, 7.39], [-4.27, 5.77, 9.05], [-2.85, 7.22, 9.89], [-5.69, 5.78, 11.52], [-4.27, 7.22, 12.35], [-4.26, 5.78, 14.01], [-2.83, 7.22, 14.77], [-5.68, 5.79, 16.42], [-4.26, 7.24, 17.1], [-5.69, 8.66, 6.68], [-4.27, 10.11, 7.39], [-4.27, 8.66, 9.05], [-5.69, 7.22, 9.89], [-5.69, 8.66, 11.52], [-4.27, 10.11, 12.35], [-4.27, 8.68, 14.01], [-5.7, 7.25, 14.77], [-5.69, 8.69, 16.43], [-4.25, 10.14, 17.27], [0.0, 5.77, 6.68], [-1.42, 4.33, 7.39], [-1.42, 2.89, 9.05], [-0.0, 4.33, 9.89], [-2.84, 2.89, 11.52], [-1.42, 4.33, 12.35], [-1.4, 2.9, 14.0], [0.02, 4.39, 14.76], [0.01, 5.79, 16.49], [-1.38, 4.32, 17.17], [-2.84, 5.77, 6.68], [-1.42, 7.22, 7.39], [-1.42, 5.77, 9.05], [-2.85, 4.33, 9.89], [-2.84, 5.78, 11.52], [-1.42, 7.22, 12.35], [-1.43, 5.79, 14.0], [-2.85, 4.32, 14.79], [-2.83, 5.78, 16.43], [-1.43, 7.22, 17.31], [-8.53, 14.44, 6.68], [-9.96, 12.99, 7.39], [-9.96, 11.55, 9.05], [-8.54, 13.0, 9.89], [-11.38, 11.55, 11.52], [1.42, 1.44, 12.35], [-9.94, 11.56, 13.98], [-8.53, 13.06, 14.77], [-8.54, 14.45, 16.53], [1.41, 1.46, 17.19], [0.0, 2.89, 6.68], [1.42, 4.33, 7.39], [1.42, 2.89, 9.05], [-0.0, 1.45, 9.89], [0.0, 2.89, 11.52], [1.42, 4.33, 12.35], [1.4, 2.89, 13.98], [-0.01, 1.39, 14.76], [0.02, 2.89, 16.33], [1.42, 4.35, 17.23], [-7.9, 11.13, 31.83], [-8.42, 8.77, 31.05], [-6.43, 6.76, 31.05], [-6.0, 9.21, 30.67], [-4.1, 7.29, 28.79], [-7.42, 7.76, 28.84], [-6.0, 9.21, 27.23], [-6.47, 6.8, 26.49], [-8.37, 8.73, 26.48], [-4.1, 7.29, 25.7], [-6.0, 9.22, 24.07], [-5.52, 5.84, 24.1], [-7.89, 11.13, 22.46], [-8.37, 8.73, 21.7], [-6.47, 6.8, 21.71], [-6.01, 9.22, 20.89], [-7.93, 11.14, 19.26], [-7.47, 7.81, 19.26], [-4.11, 7.28, 31.83], [-4.63, 4.92, 31.05], [-2.64, 2.91, 31.05], [-2.21, 5.36, 30.67], [-0.31, 3.44, 28.79], [-3.63, 3.91, 28.84], [-2.2, 5.36, 27.23], [-2.68, 2.95, 26.49], [-4.57, 4.88, 26.48], [-0.31, 3.44, 25.7], [-2.2, 5.36, 24.08], [-1.72, 1.99, 24.1], [-4.1, 7.29, 22.54], [-4.58, 4.87, 21.72], [-2.69, 2.95, 21.71], [-2.19, 5.32, 20.91], [-4.08, 7.26, 19.4], [-3.6, 3.85, 19.27], [-0.31, 3.43, 31.83], [-0.83, 1.07, 31.05], [-10.23, 10.61, 31.05], [-9.8, 13.06, 30.67], [-7.89, 11.14, 28.79], [-11.22, 11.61, 28.84], [-9.79, 13.06, 27.23], [-10.26, 10.65, 26.49], [-0.78, 1.03, 26.48], [-7.89, 11.14, 25.7], [-9.79, 13.07, 24.1], [-9.32, 9.7, 24.1], [-0.32, 3.44, 22.45], [-0.81, 1.05, 21.73], [-10.25, 10.63, 21.72], [-9.8, 13.06, 21.02], [-0.31, 3.41, 19.23], [-11.23, 11.61, 19.49]], "largest_force_eV_per_A": 0.028}, "run_times": ["structure search with the learned potential PET-MAD and D3 (134 atoms): 208 s on 16 vCPUs (AMD EPYC).", "r²SCAN+rVV10 relaxation of a slab in our DFT code, 7 runs (54 to 134 atoms): 65 to 1,005 s each on 16 vCPUs (AMD EPYC, Intel Xeon).", "r²SCAN+rVV10 single point of a slab in our DFT code, 7 runs (54 to 134 atoms): 50 to 425 s each on 16 vCPUs (Intel Xeon)."]}